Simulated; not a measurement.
{"formula": "SrMn4S8", "space_group": "R-3m", "property": "Bader charges", "method": {"name": "r²SCAN, with Bader's analysis of the density", "program": "our DFT code", "known_error": "In our tests on over 100 crystals, our DFT code's and VASP's mean charges of an element differed by 0.01 e in the median, and by about 0.3 e at most, in perchlorates, where our DFT code's match a calculation with all the electrons."}, "notes": ["Sites are numbered by element in the order of the structure's list, and are given only where an element's atoms differ by 0.05 e or more.", "A Bader charge is not an oxidation state: in a salt it's usually smaller, and in an alloy it also counts how the atoms share the space.", "Our own script averages the atoms' charges, and gives any maximum of the density on a bond between two like atoms of a non-metal or metalloid to those atoms.", "Electrons between the atoms, as in an electride, count as an atom's unless the density has a maximum there.", "The remaining notes are on the crystal's structure and ground state.", "Without a U, r²SCAN can turn an insulating sulfide or selenide with moments into a metal, as r²SCAN did GaV₄S₈ in our tests, though most such metals had no gap in HSE06 either.", "r²SCAN can give a metal moments that are too large, or that the real one lacks, and can choose the wrong order."], "caution": "The crystal's structure or ground state is in some doubt; see the notes after the results.", "structure": {"cell": {"a": 6.92, "c": 21.363}, "sites": [["Sr", "3a", 0, 0, 0], ["Mn", "3b", 0, 0, 0.5], ["Mn", "9d", 0.5, 0, 0.5], ["S", "6c", 0, 0, 0.2275], ["S", "18h", 0.1715, 0.8285, 0.5614]], "relaxed_in": "r²SCAN", "starting_structure": "a calculated one, made by putting other elements into a structure from the Materials Project or the Crystallography Open Database and relaxing it with the learned potential PET-OMat"}, "values": {"mean_charges_e": {"Sr": 1.59, "Mn": 1.35, "S": -0.87}, "charges_of_unlike_sites_e": {"S1": -0.76, "S2": -0.91}, "mean_basin_volumes_Å3": {"Sr": 21.1, "Mn": 9.4, "S": 27.6}}, "ground_state": {"method": "r²SCAN", "program": "our DFT code", "energy_above_hull_meV_per_atom": 35, "magnetic_order": "ferrimagnetic", "kind_of_order_is_decided_in_this_method": false}, "notes_on_the_results": {"notes": ["The basins leave out 5% of the cell, where the density is under 0.001 electrons per bohr³.", "The remaining notes are on the crystal's structure and ground state.", "The magnetic order is undecided, since the lowest states are too close to rank with confidence.", "The Mn ions lie on a symmetry axis and, by a rough count from the net moment, may have their d level partly filled. Uniform strains that split it led to no clearly lower state, but no run started from a Jahn–Teller distortion that alternates from ion to ion. So r²SCAN could have missed a gap that needs such a distortion, or an order of the orbitals or charges."]}, "run_times": {"this_property": ["Our DFT code, r²SCAN single point with Bader charges (13 atoms, 400 k-points, spin-polarised): 18 s on 16 vCPUs (AMD EPYC)."]}}